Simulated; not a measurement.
{"stack_from_the_bottom_up": "WSi2(110) | 7 atomic planes of Ti-terminated TiN(111) | WSi2(110)", "subject": "The electrical resistance and the adhesion of a thin crystalline layer between two conductors, as at the floor of a via in a chip's wiring.", "series": ["Conductors on both sides of 7 atomic planes of Ti-terminated TiN(111) (what changes is the conductor, and with it the match of the lattices)", "Liners between two crystals of WSi2(110) (what changes is the liner, which is one sheet, a film of about 1 nm, or a few such films)"], "method": {"structure": "Plane-wave PAW r²SCAN in our DFT code, at 0 K, with a smooth cutoff centred on 510 eV and no spin–orbit coupling. The slab has 139 atoms and 54 Å², with vacuum beyond it and a dipole correction. Its crystals share one plane lattice, at which each bulk was relaxed along the normal. Each lead's outer planes keep that bulk's spacing, and the upper ones move as one block. The rest was relaxed with 16 k-points in the plane and 0.2 eV of Gaussian smearing, without spin.", "search": "The learned potentials PET-MAD-XS and PET-MAD proposed forms, in 360 relaxations and short anneals. Those varied each crystal's translation and twin, and the number of each lead's atoms at its face (by whole formula units), which come from or go to its bulk. 2 of 2 independent searches ended within 0.01 J/m² of PET-MAD's lowest. r²SCAN relaxed 3 forms, and the lowest that kept both leads' crystals whole is given, whose start PET-MAD had put 0.03 J/m² over its own. The faces, their terminations and orientation, and the repeat were chosen, and not searched. The interfaces were kept sharp, so mixing and reaction weren't tried.", "resistance": "Landauer transmission at zero bias between two semi-infinite perfect crystals, from plane-wave PAW DFT in our DFT code, in r²SCAN, PBEsol, LAK (the meta-GGA of Lebeda, Aschebrock and Kümmel) and PBEsol+SOC (with spin–orbit coupling), all on one structure. The junction's potential comes from a slab of 229 atoms, with about 15 Å or more of each crystal, k-points that span 38 Å or more, a Gaussian smearing of 0.1 eV and no search for lower electronic states. Each crystal's potential comes from a bulk run of its own. The plane waves fade out smoothly around 510 eV in r²SCAN, 480 eV in PBEsol, 570 eV in LAK and 480 eV in PBEsol+SOC. The conductance per area, G, is averaged over the electrons' energies at 300 K, with the atoms at rest, and is summed over 100 inequivalent k-points in r²SCAN, on a fixed mesh of 14×14. With G₁ and G₂ the perfect crystals' ballistic conductances, the specific resistance is 1/G − (1/G₁ + 1/G₂)/2, a formula that takes the arriving electrons' directions to be randomised. 1 fΩ m² is 10⁻¹⁵ Ω m².", "adhesion": "The work of adhesion parts two materials. A bare lead is left with a perfect, pure face, for which any atoms come from or go to its bulk, and a film stays on its other side. The stack has the same layers from both ends, so only its upper side was parted. Each half keeps the stack's plane lattice, and was shaken and relaxed by r²SCAN, with no search for reconstructions. The energies are single points with 36 k-points and 0.15 eV of smearing, extrapolated to none, each with a search for lower electronic states, which tries other magnetic orders in r²SCAN only. PBEsol and RPBE use r²SCAN's structures, scaled evenly to their own mean volume of the two leads."}, "checks_and_errors": {"resistance": "This method missed its lab check. On sharp joins of 27 pairs of elemental metals, the main method differed from the resistances measured in cold, mostly sputtered multilayers by a factor of 1.8 on average, with 16 too high, and several off by over threefold. A magnet counted by a quarter of the sum of its two spins' resistances. Without the 4 pairs that mix most in those samples the mean factor was 1.6. Where two pairs' measurements differ by over 75%, it ordered them rightly 83% of the time. Through a layer of h-BN it was many orders of magnitude under the one measurement, whose transferred sheet may not have been in clean contact. We found no usable measurement for a conducting liner, a residue or a compound's join. As a second code, SIESTA with TBtrans repeated 88 of our smaller junctions in PBEsol, on the same structures and by the same formula. Of those, 53 had a liner or residue, and 81 were drawn at random. It gave no result on 2 more. It hadn't finished 2 more. Our DFT code's whole resistance differed from SIESTA's by a median 1.9%, and by at most 17%.", "adhesion": "Works of adhesion missed our lab check, on 12 similar pairs, nearly all with Cu. Clean cells at 0 K differed from the measurements, most of which were made hot, by 99% of their size on average (10 too high).", "our_tests_of_these_stacks": "In 12 stacks, longer leads with refined k-points moved the resistance by under 4%, but by 9% through graphene. In eight, denser k-points moved the work by under 1%. Relaxing 4 Å more of each lead moved the work by up to 3%, and the resistance by up to 4% in six joins and by 5, 9 and 21% through three crystalline films. In 11 such stacks drawn at random, a search of twice the effort from another seed found a form over 0.01 J/m² lower once, by 0.08 J/m². The match matters more: Mo(001) | TiN(001) | Mo(001) had about three times the resistance and twice the adhesion with Mo[100] along TiN[110], atom for atom, as with their cube axes aligned, at 8:9 cells. ", "limits": "The film has no vacancies or grain boundaries, and its atoms are at rest, so it lacks a real film's own resistivity, and its resistance needn't rise with its thickness. A real liner is often amorphous, off its formula or oxidised. A small repeat has no widely spaced misfit dislocations, and fixes the crystals' orientation and strain."}, "layers_in_r²SCAN": {"lower WSi2": {"crystal": "C11b", "surface_cells": 3, "principal_strains_in_the_plane_percent": [0.5, 0.2], "strain_along_the_normal_percent": -0.1}, "TiN": {"crystal": "rock salt", "surface_cells": 7, "principal_strains_in_the_plane_percent": [-0.4, -1.0], "height_from_its_lowest_atom_to_its_highest_A": 7.42, "mean_and_largest_distance_of_an_atom_from_its_crystal's_site_A": [0.04, 0.11], "least_angle_between_its_closest_rows_of_metal_or_Si_atoms_and_those_of_the_crystal_below_deg": 19}, "upper WSi2": {"crystal": "C11b", "surface_cells": 3, "principal_strains_in_the_plane_percent": [0.5, 0.2], "strain_along_the_normal_percent": -0.1, "least_angle_between_its_closest_rows_of_metal_or_Si_atoms_and_those_of_the_crystal_below_deg": 19}, "atoms_added_to_the_lower_and_the_upper_lead's_perfect_face": [0, 0]}, "resistance": {"by_method": {"r²SCAN": {"specific_resistance_fOhm_m2": 8.97, "conductance_per_fOhm_m2": 0.0614, "perfect_crystal's_ballistic_conductance_per_fOhm_m2": 0.137, "percent_of_channels_reflected": 55.1, "change_in_the_resistance_on_every_other_k_point_percent": 3.7}, "PBEsol": {"specific_resistance_fOhm_m2": 8.29, "conductance_per_fOhm_m2": 0.06452, "perfect_crystal's_ballistic_conductance_per_fOhm_m2": 0.139, "percent_of_channels_reflected": 53.5, "program's_estimate_of_the_k_sum's_error_in_the_conductance_percent": 1.0}, "LAK": {"specific_resistance_fOhm_m2": 9.03, "conductance_per_fOhm_m2": 0.06025, "perfect_crystal's_ballistic_conductance_per_fOhm_m2": 0.132, "percent_of_channels_reflected": 54.4, "change_in_the_resistance_on_every_other_k_point_percent": -4.9}, "PBEsol+SOC": {"specific_resistance_fOhm_m2": 9.45, "conductance_per_fOhm_m2": 0.06007, "perfect_crystal's_ballistic_conductance_per_fOhm_m2": 0.139, "percent_of_channels_reflected": 56.8, "change_in_the_resistance_on_every_other_k_point_percent": 3.0}}, "range_across_methods_as_percent_of_their_mean": 13.0, "what_it_adds_to_a_via_of_10_by_10_nm_in_r²SCAN_ohm": 89.7}, "adhesion": {"TiN | upper WSi2": {"work_of_adhesion_J_m2": {"r²SCAN": 4.55, "PBEsol": 4.73, "RPBE": 3.98}, "work_functions_of_the_parted_faces_in_r²SCAN_eV": {"lower half": 4.56, "upper half": 4.24}}}, "with_copper_for_comparison": {"Cu(111) | 7 atomic planes of Ti-terminated TiN(111) | Cu(111)": {"specific_resistance_fOhm_m2": {"r²SCAN": 3.88, "PBEsol": 3.66, "LAK": 4.08}, "work_of_adhesion_J_m2": {"r²SCAN": 3.7, "PBEsol": 3.89, "RPBE": 3.01}}}, "bonds_and_charges_in_r²SCAN": {"lower WSi2 | TiN": {"spacing_of_the_two_first_layers_A": 2.32, "their_ranges_of_heights_A": [0.41, 0.13], "pairs_of_the_two_materials": {"Si-N": {"shortest_A": 3.43}, "Si-Ti": {"shortest_A": 2.47, "within_3.07_A": {"per_nm2": 24.3, "mean_A": 2.74}}, "W-N": {"shortest_A": 3.66}, "W-Ti": {"shortest_A": 2.65, "within_3.48_A": {"per_nm2": 13.1, "mean_A": 2.93}}}, "atoms_at_the_interface": {"lower WSi2": {"Si": {"atoms": 6, "mean_bader_charge_e": -0.42}, "W": {"atoms": 3, "mean_bader_charge_e": -0.32}}, "TiN": {"Ti": {"atoms": 7, "mean_bader_charge_e": 1.42}}}}, "TiN | upper WSi2": {"spacing_of_the_two_first_layers_A": 2.32, "their_ranges_of_heights_A": [0.13, 0.41], "pairs_of_the_two_materials": {"N-Si": {"shortest_A": 3.43}, "N-W": {"shortest_A": 3.66}, "Ti-Si": {"shortest_A": 2.47, "within_3.07_A": {"per_nm2": 24.3, "mean_A": 2.74}}, "Ti-W": {"shortest_A": 2.65, "within_3.48_A": {"per_nm2": 13.1, "mean_A": 2.93}}}, "atoms_at_the_interface": {"TiN": {"Ti": {"atoms": 7, "mean_bader_charge_e": 1.42}}, "upper WSi2": {"W": {"atoms": 3, "mean_bader_charge_e": -0.32}, "Si": {"atoms": 6, "mean_bader_charge_e": -0.42}}}}, "the leads' deeper relaxed planes": {"lower WSi2": {"Si": {"atoms": 12, "mean_bader_charge_e": -0.05}, "W": {"atoms": 6, "mean_bader_charge_e": 0.13}}, "upper WSi2": {"W": {"atoms": 6, "mean_bader_charge_e": 0.13}, "Si": {"atoms": 12, "mean_bader_charge_e": -0.05}}}, "net_bader_charge_e_per_nm2": {"lower WSi2": -6.3, "TiN": 12.6, "upper WSi2": -6.3}}, "notes": ["In r²SCAN, PBEsol, LAK and PBEsol+SOC: a crystal has few channels. ", "r²SCAN found moments of up to 0.7 μB in the lower half, counting the slab's far faces.", "PBEsol found moments of up to 0.6 μB in the lower half, counting the slab's far faces.", "RPBE found moments of up to 0.6 μB in the lower half, counting the slab's far faces."], "structure": {"about": "The relaxed slab. Its first 18 atoms and its next 18 are perfect crystal, which the lower and the upper lead continue.", "cell_A": [[7.8417, 0.0, 0.0], [-3.9209, 6.8275, 0.0], [0.0, 0.0, 44.0]], "atoms_A": [["Si", 2.627, 4.552, 8.768], ["Si", -1.294, 2.276, 8.768], ["Si", 2.627, 0.0, 8.768], ["Si", 5.215, 0.0, 8.768], ["Si", 5.215, 4.552, 8.768], ["Si", 1.294, 2.276, 8.768], ["W", 0.0, 4.552, 8.768], ["W", 3.921, 2.276, 8.768], ["W", 0.0, 0.0, 8.768], ["Si", 2.627, 2.276, 6.5], ["Si", 6.548, 0.0, 6.5], ["Si", -1.294, 4.552, 6.5], ["Si", 1.294, 4.552, 6.5], ["Si", 5.215, 2.276, 6.5], ["Si", 1.294, 0.0, 6.5], ["W", 0.0, 2.276, 6.5], ["W", 3.921, 0.0, 6.5], ["W", 3.921, 4.552, 6.5], ["W", -1.876, 5.249, 34.275], ["W", 5.965, 0.697, 34.275], ["W", 2.045, 2.973, 34.275], ["Si", 4.671, 2.973, 34.275], ["Si", 0.75, 5.249, 34.275], ["Si", 0.75, 0.697, 34.275], ["Si", 3.339, 5.249, 34.275], ["Si", 3.339, 0.697, 34.275], ["Si", -0.582, 2.973, 34.275], ["W", 5.965, 2.973, 36.543], ["W", 2.045, 5.249, 36.543], ["W", 2.045, 0.697, 36.543], ["Si", 4.671, 0.697, 36.543], ["Si", 0.75, 2.973, 36.543], ["Si", 4.671, 5.249, 36.543], ["Si", 3.339, 2.973, 36.543], ["Si", -0.582, 5.249, 36.543], ["Si", 7.259, 0.697, 36.543], ["Si", -1.252, 4.665, 15.614], ["Si", 2.54, 2.268, 15.614], ["Si", 2.673, 6.722, 15.622], ["Si", 1.326, 0.006, 15.345], ["Si", 1.289, 4.553, 15.753], ["Si", 5.205, 2.269, 15.659], ["W", 3.973, 4.522, 15.517], ["W", -0.044, 2.23, 15.52], ["W", 3.914, 0.058, 15.507], ["Si", -1.312, 2.276, 13.327], ["Si", 2.641, 0.012, 13.254], ["Si", 2.611, 4.54, 13.339], ["Si", -2.613, 4.547, 13.308], ["Si", 1.295, 2.286, 13.312], ["Si", 5.232, -0.005, 13.33], ["W", 3.925, 2.282, 13.288], ["W", 3.904, 6.821, 13.264], ["W", 0.002, 4.551, 13.31], ["Si", 6.536, 0.001, 11.022], ["Si", -1.295, 4.548, 11.043], ["Si", 2.623, 2.279, 11.04], ["Si", 5.219, 2.28, 11.045], ["Si", 1.296, -0.001, 11.023], ["Si", 1.299, 4.549, 11.043], ["W", 3.925, -0.002, 11.023], ["W", 3.92, 4.555, 11.027], ["W", -0.002, 2.276, 11.026], ["Ti", -2.097, 3.866, 17.876], ["Ti", 0.783, 2.959, 17.924], ["Ti", 3.584, 1.966, 17.916], ["Ti", 6.321, 1.053, 17.878], ["Ti", 1.28, 0.025, 17.811], ["Ti", 0.158, 5.824, 17.939], ["Ti", 2.963, 4.953, 17.936], ["N", 5.223, 2.298, 19.086], ["N", 0.187, 1.322, 19.057], ["N", 2.966, 0.341, 19.05], ["N", 1.836, 6.222, 19.06], ["N", 4.661, 5.232, 19.052], ["N", -0.391, 4.215, 19.064], ["N", 2.446, 3.285, 19.059], ["Ti", 4.101, 3.6, 20.257], ["Ti", -0.941, 2.628, 20.258], ["Ti", 1.865, 1.639, 20.269], ["Ti", 4.666, 0.669, 20.26], ["Ti", 3.536, 6.531, 20.255], ["Ti", -1.513, 5.555, 20.252], ["Ti", 1.306, 4.572, 20.309], ["N", 3.54, 1.979, 21.52], ["N", 6.342, 0.996, 21.523], ["N", 1.298, 0.026, 21.514], ["N", 0.171, 5.876, 21.521], ["N", 2.981, 4.901, 21.522], ["N", -2.052, 3.926, 21.522], ["N", 0.742, 2.948, 21.529], ["Ti", 2.425, 3.271, 22.788], ["Ti", 5.216, 2.305, 22.783], ["Ti", 0.175, 1.336, 22.774], ["Ti", 2.981, 0.346, 22.785], ["Ti", 1.86, 6.202, 22.786], ["Ti", 4.655, 5.23, 22.734], ["Ti", -0.367, 4.248, 22.791], ["N", 1.853, 1.652, 23.987], ["N", 4.659, 0.677, 23.957], ["N", 3.516, 6.517, 23.984], ["N", -1.49, 5.587, 23.979], ["N", 1.3, 4.571, 23.991], ["N", 4.125, 3.58, 23.983], ["N", -0.926, 2.634, 23.993], ["Ti", 0.759, 2.95, 25.232], ["Ti", 3.561, 1.922, 25.165], ["Ti", 6.298, 1.009, 25.127], ["Ti", 1.257, 0.016, 25.119], ["Ti", 0.216, 5.936, 25.167], ["Ti", 2.998, 4.849, 25.107], ["Ti", -2.039, 3.978, 25.104], ["W", 1.99, 5.28, 27.526], ["W", 2.086, 0.745, 27.523], ["W", 5.97, 2.917, 27.536], ["Si", 0.716, 2.969, 27.698], ["Si", 4.674, 5.249, 27.29], ["Si", 4.679, 0.706, 27.385], ["Si", -0.626, 5.137, 27.43], ["Si", 7.344, 0.708, 27.428], ["Si", 3.291, 3.081, 27.422], ["W", 2.059, 2.981, 29.779], ["W", -1.88, 5.251, 29.734], ["W", 5.96, 0.693, 29.755], ["Si", 0.747, 0.689, 29.731], ["Si", 4.652, 2.98, 29.714], ["Si", 0.735, 5.255, 29.736], ["Si", -0.598, 2.963, 29.789], ["Si", 3.353, 5.262, 29.704], ["Si", 3.355, 0.698, 29.716], ["W", 2.045, 0.698, 32.017], ["W", 5.961, 2.976, 32.02], ["W", 2.045, 5.246, 32.016], ["Si", 4.666, 5.252, 32.001], ["Si", 4.666, 0.694, 31.998], ["Si", 0.747, 2.974, 32.02], ["Si", 7.262, 0.694, 32.004], ["Si", 3.349, 2.973, 32.021], ["Si", -0.582, 5.253, 32.0]]}, "run_times": ["r²SCAN relaxation of a bulk crystal, in our DFT code (3 atoms): 10 s on 16 vCPUs (AMD EPYC).", "r²SCAN relaxation of a bulk crystal, in our DFT code (2 atoms): 5 s on 8 vCPUs (AMD EPYC).", "r²SCAN relaxation of the bulk crystals on their common plane lattice, in our DFT code (2 atoms): 91 s on 16 vCPUs (AMD EPYC).", "search for the stack's forms with the learned potentials PET-MAD-XS and PET-MAD, 2 runs (139 atoms): 695 to 700 s each on 16 vCPUs (AMD EPYC).", "r²SCAN relaxation of the stack, in our DFT code, 3 runs (139 atoms): 428 to 1,527 s each on 16 vCPUs (AMD EPYC 9755, Intel Xeon, Intel Xeon 6975P-C).", "r²SCAN single point, in our DFT code (139 atoms): 59 s on one H100.", "r²SCAN relaxation of one of the parted halves, in our DFT code, 2 runs (45 to 94 atoms): 172 to 344 s each on 16 vCPUs (Intel Xeon).", "r²SCAN single point, in our DFT code, 2 runs (45 to 94 atoms): 820 to 5,136 s each on 16 vCPUs (Intel Xeon 6975P-C).", "r²SCAN relaxation of one of the parted halves, in our DFT code (94 atoms): 32 s on one H100.", "r²SCAN single point, in our DFT code (94 atoms): 2,316 s on 32 vCPUs (Intel Xeon).", "PBEsol relaxation of a bulk crystal, in our DFT code (3 atoms): 25 s on 16 vCPUs (AMD EPYC).", "PBEsol single point, in our DFT code, 2 runs (94 to 139 atoms): 40 to 45 s each on one H100.", "RPBE relaxation of a bulk crystal, in our DFT code (3 atoms): 16 s on 16 vCPUs (AMD EPYC).", "RPBE single point, in our DFT code, 2 runs (94 to 139 atoms): 32 to 40 s each on one H100.", "PBEsol single point, in our DFT code (45 atoms): 364 s on 16 vCPUs (AMD EPYC 9755).", "RPBE single point, in our DFT code (45 atoms): 477 s on 16 vCPUs (Intel Xeon 6975P-C).", "r²SCAN transmission in our DFT code (229 atoms): 92 s on one H100.", "PBEsol transmission in our DFT code, 2 runs (229 atoms): 87 to 476 s each on one H100.", "LAK transmission in our DFT code (229 atoms): 104 s on one H100.", "PBEsol+SOC transmission in our DFT code (229 atoms): 398 s on one H100."]}